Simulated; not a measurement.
{"formula": "YPdGe", "space_group": "Imm2", "property": "relaxed structure and formation energy", "method": {"name": "r²SCAN", "program": "dft", "known_error": "On alloys and other crystals with few anions or none in our tests, it missed measured formation enthalpies by 0.05 eV per atom and volumes by 1.5% on average. Its competing phases and elements may have used one too. Put on one zero, their energies agreed within 0.13 meV per atom in nine of ten, but about one magnetic run in fifty ended in another state."}, "notes": ["A learned potential took the relaxation's first steps, and DFT finished it. No distortion of lower symmetry was looked for, except any that an order of spins or orbitals brings, so the crystal may be unstable against one.", "The hull is built from a list of measured and predicted phases of these elements, in the same method. Most of those were relaxed by a learned potential and then loosely by DFT, which in a few left the potential's cell as it was.", "In our tests the cohesive energies of 22 transition metals missed by 0.4 eV per atom on average, and a compound carries its elements' errors in proportion.", "The states at the Fermi level are averaged over about 0.1 eV.", "A label such as Y1 counts that element's sites, in the structure's order."], "values": {"formation_energy_eV_per_atom": -1.05, "energy_above_hull_meV_per_atom": 0, "cohesive_energy_eV_per_atom": 5.08, "band_gap_eV": 0.0, "states_at_fermi_level_per_eV_per_atom": 0.36, "unenhanced_sommerfeld_coefficient_mJ_per_K2_per_mol_of_atoms": 0.86, "density_g_per_cm3": 7.63, "volume_Å3_per_atom": 19.45, "magnetic_order": "none", "dimensions_of_bonding": 3, "is_polar": true, "nearest_neighbours_Å": {"Pd–Ge": 2.54, "Y–Pd": 2.96, "Y–Ge": 3.0}, "neighbours": {"Y1": "6 Ge (2 at 3.00 and 4 at 3.01 Å), 6 Pd (2 at 3.21 and 4 at 3.24 Å) and 2 Y at 3.57 Å", "Y2": "6 Ge (4 at 3.10 and 2 at 3.19 Å), 6 Pd (4 at 3.11 and 2 at 3.12 Å) and 2 Y at 3.57 Å", "Y3 and Y4": "6 Pd at 2.96 to 3.21 Å, 6 Ge at 3.02 to 3.26 Å and 2 Y at 3.55 to 3.57 Å", "Pd1": "3 Ge (2 at 2.54 and 1 at 2.56 Å), 6 Y at 2.96 to 3.21 Å and 1 Pd at 3.03 Å", "Pd2": "4 Ge (2 at 2.54, 1 at 2.59 and 1 at 2.92 Å) and 6 Y at 3.03 to 3.21 Å", "Pd3": "4 Ge (2 at 2.56, 1 at 2.62 and 1 at 2.77 Å) and 6 Y at 3.00 to 3.24 Å", "Ge1": "4 Pd (3 at 2.56 and 1 at 2.92 Å) and 6 Y at 3.00 to 3.26 Å", "Ge2": "4 Pd (2 at 2.54, 1 at 2.59 and 1 at 2.77 Å) and 6 Y at 3.02 to 3.21 Å", "Ge3": "3 Pd (2 at 2.54 and 1 at 2.62 Å), 1 Ge at 2.72 Å and 6 Y at 3.01 to 3.20 Å"}, "lowest_mixture_of_other_formulas": [{"formula": "Y3Pd2Ge3", "space_group": "Cmcm", "share_of_atoms": 0.667, "formation_energy_eV_per_atom": -1.029, "structure_is_by_analogy": true}, {"formula": "YPd2Ge", "space_group": "Pnma", "share_of_atoms": 0.333, "formation_energy_eV_per_atom": -0.938, "structure_is_from": "the Materials Project"}], "energy_above_that_mixture_meV_per_atom": -51}, "structure": {"cell": {"a": 4.379, "b": 21.073, "c": 7.587}, "sites": [["Y", "2a", 0, 0, 0], ["Y", "2b", 0, 0.5, 0.0838], ["Y", "4d", 0, 0.1665, 0.0839], ["Y", "4d", 0, 0.3327, 0.0083], ["Pd", "4d", 0, 0.0719, 0.3725], ["Pd", "4d", 0, 0.233, 0.7164], ["Pd", "4d", 0, 0.396, 0.3768], ["Ge", "4d", 0, 0.0944, 0.7044], ["Ge", "4d", 0, 0.2647, 0.3872], ["Ge", "4d", 0, 0.4356, 0.7038]], "relaxed_in": "r²SCAN", "before_relaxation": {"source": "a calculated one from the Materials Project", "space_group": "Imm2", "cell": {"a": 4.415, "b": 21.17, "c": 7.657}, "sites": [["Y", "2a", 0, 0, 0], ["Y", "2b", 0, 0.5, 0.0823], ["Y", "4d", 0, 0.1665, 0.0839], ["Y", "4d", 0, 0.3327, 0.0055], ["Pd", "4d", 0, 0.0719, 0.3716], ["Pd", "4d", 0, 0.2329, 0.7154], ["Pd", "4d", 0, 0.3958, 0.3745], ["Ge", "4d", 0, 0.0939, 0.7039], ["Ge", "4d", 0, 0.2653, 0.3863], ["Ge", "4d", 0, 0.435, 0.7023]]}}, "notes_on_the_results": {"notes": ["The formation energy is relative to hcp Y (ferromagnetic in r²SCAN, unlike the real metal; the moments lower it by about 40 meV per atom), fcc Pd (ferromagnetic in r²SCAN, unlike the real metal; the moments lower it by about 10 meV per atom) and diamond Ge.", "Another structure of this formula, one built by analogy with a form of DyPdGe, in space group Pmmn, lies 3 meV per atom below the crystal, which counts as a tie, and has nearly the same volume.", "The relaxed crystal is itself among the listed phases, one from the Materials Project, and the Materials Project or the COD lists a sample in its space group.", "No lower state came from starting with parallel spins."]}, "run_times": {"relaxation_and_ground_state": ["r²SCAN single point, 2 runs (18 atoms): 33 s (135 k-points, light settings) and 39 s (36 k-points, spin-polarised) on 4 vCPUs (AMD EPYC).", "r²SCAN single point, 3 runs (18 atoms): from 19 s (135 k-points, spin-polarised, light settings) to 24 s (288 k-points) on 16 vCPUs (AMD EPYC), summing to 65 s.", "r²SCAN relaxation (18 atoms, 135 k-points, 6 steps): 32 s on 16 vCPUs (AMD EPYC).", "r²SCAN single point with band energies (18 atoms, 200 k-points, bands at 142 k-points): 42 s on 16 vCPUs (AMD EPYC).", "Together these used 42 vCPU-minutes."]}}